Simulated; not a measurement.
{"formula": "C16H12Br2CuN4", "space_group": "P-1", "property": "orbital make-up of the electronic states", "method": {"name": "r²SCAN+rVV10, with Löwdin's projections of the states", "program": "our DFT code", "known_error": "In our tests on 61 crystals, our DFT code and VASP agreed within 0.05 eV on a centre and 1 point on a share nine times in ten, but another choice of orbitals often changes a share by 10 to 60% of itself, and typically moves a centre by 0.1 eV, or by 0.3 for an early metal's d and 0.7 for a metal's p."}, "notes": ["Our DFT code projects the states on free atoms' orbitals, made orthogonal by Löwdin's method, and our own script averages over energy, so counts and shares are approximate.", "A shell's centre is the mean energy of the middle 80% of its filled states, over all its element's atoms, and its marks are the means around their 10% and 90% points. Its count includes its share of the bonds, so a formally empty shell has one too.", "Energies are from the valence-band top, and states are counted down to −12 eV. A shell may have gaps between its marks, so its centre is a mean and needn't be a level. Weight in a distant band can pull a mark far out, and the centre too.", "The shares of the highest filled and the lowest empty state are means over any states that are degenerate with them. Those within 0.3 eV can differ, since a flatter band nearby can outweigh that state.", "The rest of the states lies in shells that aren't named, such as most elements' outer s, or in no orbital, as between the atoms. Most metals' empty p shells aren't projected on, so their neighbours' counts and shares take in part of that weight.", "These states are calculated without spin–orbit coupling, which would split Br 4p.", "The remaining notes are on the crystal's structure and ground state.", "r²SCAN binds monovalent Cu in halides too weakly against divalent Cu and the metal, by 0.3 to 0.5 eV for each Cu atom in our tests against measurement. So it makes the real CuCl, CuBr and CuI unstable, and halides with less Cu too stable.", "Without a U, the gap in r²SCAN+rVV10 of a compound with moments on an open d shell can be several times too narrow.", "r²SCAN+rVV10 can choose the wrong magnetic order, or give one to a crystal that really has none."], "caution": "Some of these results are doubtful; see the notes after them.", "values": {"filled_shells": {"Cu 3d": {"electrons_per_atom": 9.3, "centre_eV": -2.55, "lower_mark_eV": -4.4, "upper_mark_eV": -0.7}, "C 2p": {"electrons_per_atom": 2.7, "centre_eV": -5.48, "lower_mark_eV": -9.6, "upper_mark_eV": -1.8}, "N 2p": {"electrons_per_atom": 3.3, "centre_eV": -5.65, "lower_mark_eV": -10.1, "upper_mark_eV": -1.7}, "H 1s": {"electrons_per_atom": 0.7, "centre_eV": -6.14, "lower_mark_eV": -10.0, "upper_mark_eV": -3.9}, "Br 4p": {"electrons_per_atom": 5.7, "centre_eV": -1.03, "lower_mark_eV": -2.8, "upper_mark_eV": -0.3}}, "shares_within_0.3_eV_of_the_valence_band_top_percent": {"Br 4p": 63, "Cu 3d": 25, "C 2p": 7, "N 2p": 3, "the rest": 2}, "shares_within_0.3_eV_of_the_conduction_band_bottom_percent": {"Cu 3d": 56, "N 2p": 19, "Br 4p": 11, "C 2p": 3, "H 1s": 1, "the rest": 10}, "shares_of_the_highest_filled_state_percent": {"Br 4p": 61, "Cu 3d": 27, "C 2p": 6, "N 2p": 3, "the rest": 2}, "shares_of_the_lowest_empty_state_percent": {"Cu 3d": 56, "N 2p": 19, "Br 4p": 11, "C 2p": 3, "H 1s": 1, "the rest": 10}}, "structure": {"cell": {"a": 7.906, "b": 9.053, "c": 10.665, "alpha": 91.64, "beta": 94.15, "gamma": 96.57}, "sites": [["Cu", "2i", 0.2135, 0.2175, 0.2688], ["C", "2i", 0.0318, 0.7768, 0.1511], ["C", "2i", 0.0489, 0.9309, 0.1769], ["C", "2i", 0.1684, 0.76, 0.8512], ["C", "2i", 0.1717, 0.5978, 0.8328], ["C", "2i", 0.1715, 0.7022, 0.1811], ["C", "2i", 0.2326, 0.9991, 0.9112], ["C", "2i", 0.2495, 0.9484, 0.5788], ["C", "2i", 0.2685, 0.8005, 0.557], ["C", "2i", 0.2964, 0.8646, 0.913], ["C", "2i", 0.3253, 0.9317, 0.262], ["C", "2i", 0.3257, 0.7791, 0.2369], ["C", "2i", 0.3826, 0.1989, 0.6698], ["C", "2i", 0.3848, 0.0438, 0.6405], ["C", "2i", 0.4226, 0.7464, 0.596], ["C", "2i", 0.4669, 0.0215, 0.3237], ["C", "2i", 0.4788, 0.7156, 0.2717], ["N", "2i", 0.0337, 0.8272, 0.8131], ["N", "2i", 0.0742, 0.9743, 0.8504], ["N", "2i", 0.1901, 0.0034, 0.2316], ["N", "2i", 0.4478, 0.1667, 0.3454], ["H", "2i", 0.0862, 0.2799, 0.8942], ["H", "2i", 0.0992, 0.5558, 0.7456], ["H", "2i", 0.1153, 0.5407, 0.9116], ["H", "2i", 0.1313, 0.9922, 0.5493], ["H", "2i", 0.1656, 0.5834, 0.1617], ["H", "2i", 0.1657, 0.7234, 0.5116], ["H", "2i", 0.2829, 0.1093, 0.9486], ["H", "2i", 0.2687, 0.2493, 0.6409], ["H", "2i", 0.3035, 0.5726, 0.8344], ["H", "2i", 0.4195, 0.8398, 0.9516], ["H", "2i", 0.4411, 0.631, 0.5783], ["H", "2i", 0.4813, 0.5979, 0.251], ["Br", "2i", 0.1786, 0.4056, 0.4235], ["Br", "2i", 0.3339, 0.3518, 0.0831]], "relaxed_in": "r²SCAN+rVV10", "starting_structure": "a measured one from the Crystallography Open Database"}, "ground_state": {"method": "r²SCAN+rVV10", "program": "our DFT code", "energy_above_hull_meV_per_atom": 227, "magnetic_order": "antiferromagnetic"}, "notes_on_the_results": {"notes": ["What a shell has below the lowest energy that is counted, as in the 2s bands of N, O and F, is left out, so its count can be short. That limit may run through a band here, so the marks and centres of N 2p may depend on it.", "The remaining notes are on the crystal's structure and ground state.", "Its volume ends 5% smaller than in the measured structure from which it began. The calculation leaves out thermal and zero-point expansion.", "The spins lie 7.2 Å or more apart and hardly couple, so they would be paramagnetic at all but the lowest temperatures."]}, "run_times": {"this_property": ["Our DFT code, r²SCAN+rVV10 single point with density of states (70 atoms, 36 k-points, 294-point k-mesh for the density of states, spin-polarised): 18 min on 16 vCPUs (Intel Xeon)."]}}